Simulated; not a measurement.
{"property": "formation energy and charge levels of a defect in a 2D semiconductor or insulator", "host": "monolayer SnS₂ (1T)", "formula": "SnS2", "defect": "Cd on a site of Sn beside an adatom of H", "symbol": "Cd_Sn–H_ad", "series": ["Atoms on a site of Sn, beside an adatom of H, in monolayer SnS₂, with what is put in changing", "Monolayers with Cd on the site of a cation beside H as an adatom, with the host changing"], "method": "Plane-wave PAW DFT in our DFT code, on a free-standing monolayer that repeats only in its plane, with no symmetry and no vibrations. r²SCAN+rVV10 made 123 rough relaxations in a cell of 36 sites at one k-point, from different sites, remade bonds, random moves and net spins, and from the lowest neutral shapes among 120 relaxations in a learned potential. The search had no starts from the learned potential PET-MAD. In 3,051 other cases its starts gave a neutral form over 0.1 eV (4% of a typical gap) below the other first starts' in 1.0%, and such a form of another defect in 2.4%. That test covered only neutral states. r²SCAN+rVV10 relaxed the lowest few at each charge in the main cell of 108 sites at Γ, and HSE06, which has no dispersion here, relaxed the lowest few of those, and each charge's shape at the next. r²SCAN+rVV10 also tried HSE06's lowest. rev-vdW-DF2 relaxed only r²SCAN+rVV10's lowest, or failing that HSE06's. Each of these three functionals has its own lattice, which is held. Forces were brought under 0.025 eV/Å. The charges from −2 to +2 were tried. The screened hybrid is a single point on HSE06's structure. It is r²SCAN with a share of exact exchange that follows the sheet's calculated screening, from 13% at short range to 100% at long range. Spin–orbit coupling is only in the values that name it, which are single points with any moment along the normal. Each listed charge's lowest state in the main cell was tested by our DFT code's search for lower electronic states. A charged cell is corrected to a lone defect by our own form of the dielectric-slab correction (after Komsa and others, Phys. Rev. X 4, 031044), with r²SCAN+rVV10's static polarisabilities and the far atoms' potentials.", "lab_check_and_known_error": "This kind missed its lab check for levels, sites and ionisation energies, and passed it for the type of doping. The levels were measured by tunnelling in Mo and W dichalcogenides on substrates, while these sheets are free, and are themselves uncertain by 0.1 to 0.35 eV. With spin–orbit shifts added, HSE06's one-electron levels missed 21 measured depths by 0.30 eV on average (14% of the gap, against a mark of 10%), mostly by being shallower, and ordered 87% of clearly different pairs rightly. Its charge transition levels missed 12 by 0.29 eV (15%), the screened hybrid's by 0.27 (14%), and both ordered only 55% rightly. HSE06 had the measured type of doping in 24 of 26 cases, and the site, shape or spin in 10 of 14, some of them measured on thicker crystals, and two hosts' ionisation energies missed by 3% on average. Before doubtful measurements were set aside those were 25 of 29, 10 of 15 and, for three hosts, 6%. No formation energy was checked against a measurement. In r²SCAN+rVV10, and mostly in Mo and W dichalcogenides, a cell about twice as large moved formation energies and levels by 0.02 eV on average (under 1% of the mean energy or gap), though a shallow carrier's can move by 0.2. In that functional VASP repeated 49 formation energies to 0.02 eV on average (0.7% of their mean size), and 99 levels to under 0.01 eV (0.3% of the gap). In 59 cases from across this kind, a search with three times the starts found an HSE06 state that was over 0.1 eV lower (4% of a typical gap) at 10 of 195 charges, by up to 0.85 eV, though at none in a Mo or W dichalcogenide.", "definitions": "A defect counts as named while its guests stay near their sites and no other atom leaves its own by most of a bond. Other defects of the same atoms, such as swaps, weren't searched in full. Charge transition levels are thermodynamic, between the lowest shapes and spins found at each charge, and include the weakly screened energy of charging a sheet in vacuum. Of the band gaps, only the screened hybrid's and G₀W₀'s have that energy too, so a level just beyond another method's edge (a negative depth) can be inside a free sheet's gap. The screened hybrid's depths can be a few tenths of an eV too large, as its gap is mostly wider than G₀W₀'s and lacks spin–orbit coupling. A substrate or a dielectric would narrow the gap, and make donors and acceptors shallower. A carrier spreads over the cell if its mean weight on the outer half of the atoms is over 60% of that on all. A charge that is only such a carrier isn't counted, and a method that doesn't hold a charge has no value for its levels. A defect that is positive at mid-gap acts as a donor, and one that is negative as an acceptor, while a neutral one may still be a deep trap. There two charges are given where a level lies within 0.1 eV, and a neutral defect's spread carrier counts as given up. The screening length is 2π times the in-plane polarisability. One-electron levels are Kohn–Sham eigenvalues above that method's valence band, aligned by the far atoms with no charge correction. They're among the ten bands on either side of the last filled one, less those that spread over the cell. Without spin or spin–orbit coupling each holds two electrons. HSE06's solid reservoirs have r²SCAN+rVV10's cells, which are scaled to its own minimum unless they hold layers, chains or molecules. In a limit that is rich in one of the host's elements, the monolayer sets the other's, and no further compound is considered. A method in which the monolayer is unstable against its elements has no such limits. Heights count from the bent sheet, and nearest atoms are in Å from the defect's middle, with z along the normal. Moments are Hirshfeld's. A small v is a vacancy.", "notes": ["At the charge -2, r²SCAN+rVV10 didn't hold a further electron at the defect.", "In the screened hybrid the charge +2 isn't listed as stable, since it's the lowest only at Fermi levels where the perfect sheet itself traps carriers, or within 0.05 eV of those."], "host_values": {"lattice_constants_Å": {"HSE06": [3.66], "r²SCAN+rVV10": [3.655], "rev-vdW-DF2": [3.683]}, "bonds_in_HSE06_Å": {"Sn–S": [2.56]}, "band_gap_eV": {"HSE06": 2.52, "screened hybrid": 3.58, "r²SCAN+rVV10": 1.95, "rev-vdW-DF2": 1.48, "r²SCAN+rVV10 with spin–orbit coupling": 1.96, "G₀W₀ from r²SCAN, on HSE06's structure": 3.38}, "valence_band_from_the_vacuum_eV": {"HSE06": -7.44, "screened hybrid": -8.03, "r²SCAN+rVV10": -7.11, "rev-vdW-DF2": -6.95, "r²SCAN+rVV10 with spin–orbit coupling": -7.11}, "static_screening_length_in_r²SCAN+rVV10_Å": 46.2, "carriers_trapped_by_the_perfect_sheet": {"about": "In the same cells and methods, the sheet with no defect was searched for a pair of holes or of electrons that traps itself, from joined atoms and broken bonds, and in HSE06 for a single carrier, from a few distortions. A positive depth means that they are lower trapped than in the band, and a negative one that the state is metastable. No barrier to trapping was calculated, and none of this was checked against a measurement.", "states": [{"carriers": "two holes", "structure_in_HSE06": "Of the host's atoms, these have drawn together: S–S from 3.66 to 2.11 Å. Of the host's atoms, these have drawn apart: S–Sn from 2.56 to 3.73 Å and S–Sn from 2.56 to 3.74 Å. The sheet bends by 0.2 Å across the cell.", "transition": "(+2/0)", "above_the_valence_band_eV": {"HSE06": 0.08, "screened hybrid": 0.51, "r²SCAN+rVV10": -0.37}}]}, "formation_energy_eV_per_formula_unit": {"HSE06": -1.36, "r²SCAN+rVV10": -1.38, "rev-vdW-DF2": -1.11}}, "formation_energy_when_neutral_eV": {"from hcp Cd, H₂ gas and α-Sn": {"HSE06": 1.34, "r²SCAN+rVV10": 1.22, "rev-vdW-DF2": 1.13}, "on the two limits": "They are lower bounds, since a guest's own compounds with the host's elements may form first, which can raise them by several eV.", "Sn-rich, with Cd from hcp Cd and H from H₂ gas": {"HSE06": 1.34, "r²SCAN+rVV10": 1.22, "rev-vdW-DF2": 1.13}, "S-rich, with Cd from hcp Cd and H from H₂ gas": {"HSE06": -0.01, "r²SCAN+rVV10": -0.16, "rev-vdW-DF2": 0.02}}, "energy_to_part_it_into_its_two_neutral_defects_eV": {"HSE06": 1.35, "r²SCAN+rVV10": 1.69, "rev-vdW-DF2": 1.28}, "charge_with_the_Fermi_level_at_mid_gap": {"HSE06": "-1", "screened hybrid": "-1", "r²SCAN+rVV10": "0 or -1", "rev-vdW-DF2": "0 or -1"}, "charges_stable_within_the_gap": {"HSE06": [1, 0, -1], "screened hybrid": [1, 0, -1]}, "charge_transition_levels": [{"transition": "(+2/+1)", "caution": "Some of these results are doubtful; see the notes after them.", "from_the_vacuum_eV": {"HSE06": -7.69, "screened hybrid": -7.81, "r²SCAN+rVV10": -7.76, "rev-vdW-DF2": -7.69, "r²SCAN+rVV10 with spin–orbit coupling": -7.76}, "above_the_valence_band_eV": {"HSE06": -0.25, "screened hybrid": 0.21, "r²SCAN+rVV10": -0.65, "rev-vdW-DF2": -0.74, "r²SCAN+rVV10 with spin–orbit coupling": -0.64}, "below_the_conduction_band_eV": {"HSE06": 2.77, "screened hybrid": 3.37, "r²SCAN+rVV10": 2.6, "rev-vdW-DF2": 2.22, "r²SCAN+rVV10 with spin–orbit coupling": 2.6}, "notes_on_the_results": {"caution": ["In HSE06 and the screened hybrid the perfect sheet's own level for trapped holes is deeper than this one or within 0.2 eV of it, so in this step the defect holds them little better, if at all. At the charge +1 the same atoms were 0.2 eV lower as another defect, in r²SCAN+rVV10's rough search, which isn't counted."]}}, {"transition": "(+1/0)", "caution": "Some of these results are doubtful; see the notes after them.", "from_the_vacuum_eV": {"HSE06": -6.47, "screened hybrid": -6.72, "r²SCAN+rVV10": -6.9, "rev-vdW-DF2": -6.78, "r²SCAN+rVV10 with spin–orbit coupling": -6.9}, "above_the_valence_band_eV": {"HSE06": 0.97, "screened hybrid": 1.31, "r²SCAN+rVV10": 0.21, "rev-vdW-DF2": 0.17, "r²SCAN+rVV10 with spin–orbit coupling": 0.21}, "below_the_conduction_band_eV": {"HSE06": 1.55, "screened hybrid": 2.28, "r²SCAN+rVV10": 1.74, "rev-vdW-DF2": 1.32, "r²SCAN+rVV10 with spin–orbit coupling": 1.74}, "notes_on_the_results": {"caution": ["At the charge +1 the same atoms were 0.2 eV lower as another defect, in r²SCAN+rVV10's rough search, which isn't counted."]}}, {"transition": "(0/-1)", "from_the_vacuum_eV": {"HSE06": -6.39, "screened hybrid": -6.43, "r²SCAN+rVV10": -6.2, "rev-vdW-DF2": -6.12, "r²SCAN+rVV10 with spin–orbit coupling": -6.19}, "above_the_valence_band_eV": {"HSE06": 1.05, "screened hybrid": 1.59, "r²SCAN+rVV10": 0.92, "rev-vdW-DF2": 0.82, "r²SCAN+rVV10 with spin–orbit coupling": 0.92}, "below_the_conduction_band_eV": {"HSE06": 1.47, "screened hybrid": 1.99, "r²SCAN+rVV10": 1.04, "rev-vdW-DF2": 0.66, "r²SCAN+rVV10 with spin–orbit coupling": 1.04}}], "agreement_of_the_methods": "HSE06, r²SCAN+rVV10 and rev-vdW-DF2 agree on the sign of the formation energy from the elements, and span 0.21 eV, or 16% of the largest. HSE06, screened hybrid, r²SCAN+rVV10 and rev-vdW-DF2 agree on its charge at mid-gap, though a level lies close to there. From the vacuum, the 4 functionals' (+2/+1) levels span 0.12 eV, or 5% of HSE06's gap. From the vacuum, the 4 functionals' (+1/0) levels span 0.43 eV, or 17% of HSE06's gap. From the vacuum, the 4 functionals' (0/-1) levels span 0.31 eV, or 12% of HSE06's gap.", "states": [{"charge": 2, "method": "HSE06", "net_spin_μB": 1, "structure": "One Cd lies 1.11 Å along the normal and 0.38 Å sideways from a site of Sn, with 4 S at 2.46 (×2), 2.59 and 2.66 Å. From it, that site's other neighbours are 2 S at 3.70 Å. One H lies 1.07 Å beyond the sheet's outer plane of atoms, leaning from its nearest atom, with 1 S at 1.35 Å. Of the host's atoms, these have drawn together: S–S from 3.66 to 1.96 Å. Of the host's atoms, these have drawn apart: S–Sn from 2.56 to 3.96 Å (×2). The sheet bends by 0.5 Å across the cell. The Cd and the H are 3.40 Å apart.", "largest_moments_μB": ["S 0.46", "S 0.46"], "Bader_charges_e": ["Cd +0.94", "H +0.09"], "one_electron_levels_in_the_gap_eV": {"HSE06": ["1.36: down, empty, 95% on S"], "r²SCAN+rVV10 with spin–orbit coupling": ["0.01: filled", "0.54: empty"]}, "charge_correction_eV": 2.52, "nearest_atoms": ["Cd 1.04 0.60 1.39", "H -1.75 -1.01 2.48", "S -1.19 -0.69 1.30", "S 2.42 1.40 -0.73", "S -0.89 0.61 -1.76", "S 0.09 -1.08 -1.76", "S 0.66 2.93 2.10", "S 2.87 -0.89 2.11", "S -2.97 -3.82 1.31", "S -4.79 -0.66 1.31", "Sn -1.30 -2.86 -0.26", "Sn -3.13 0.31 -0.27", "Sn 2.58 3.59 0.47", "Sn 4.40 0.44 0.47", "S 0.57 -3.66 1.29", "S -2.88 2.33 1.29", "Sn -1.06 3.83 0.53", "Sn 2.79 -2.84 0.54"], "next_states_found": [{"higher_by_eV": {"HSE06": 0.42}, "net_spin_μB": 1, "structure": "One Cd lies 1.79 Å along the normal and 0.44 Å sideways from a site of Sn, with 4 S at 2.39, 2.41, 2.54 and 2.94 Å. From it, that site's other neighbours are 2 S at 3.37 and 4.54 Å. One H lies 1.11 Å beyond the sheet's outer plane of atoms, leaning from its nearest atom, with 1 S at 1.35 Å. Of the host's atoms, these have drawn together: S–S from 3.59 to 2.11 Å. Of the host's atoms, these have drawn apart: S–Sn from 2.56 to 3.07 Å. The sheet bends by 0.5 Å across the cell. The Cd and the H are 5.83 Å apart."}]}, {"charge": 1, "method": "HSE06", "net_spin_μB": 0, "structure": "One Cd lies 0.60 Å along the normal and 0.29 Å sideways from a site of Sn, with 5 S at 2.50 (×2), 2.63, 2.68 and 2.78 Å. From it, that site's other neighbours are 1 S at 3.21 Å. One H lies 1.17 Å beyond the sheet's outer plane of atoms, leaning from its nearest atom, with 1 S at 1.35 Å. Of the host's atoms, these have drawn together: S–S from 3.66 to 2.08 Å. Of the host's atoms, these have drawn apart: S–Sn from 2.56 to 3.59 Å and S–Sn from 2.56 to 3.74 Å. The sheet bends by 0.3 Å across the cell. The Cd and the H are 3.97 Å apart.", "Bader_charges_e": ["Cd +0.97", "H +0.06"], "one_electron_levels_in_the_gap_eV": {"HSE06": ["0.07: filled, 91% on S, 5% on Sn", "0.29: filled, 91% on S"], "r²SCAN+rVV10 with spin–orbit coupling": ["0.11 (×2): filled", "0.34 (×2): filled"]}, "charge_correction_eV": 0.63, "nearest_atoms": ["Cd 1.40 1.07 0.79", "H -1.40 -1.07 2.61", "S -0.83 -0.39 1.59", "S -0.26 0.96 -1.25", "S 3.08 1.96 -1.09", "S 0.59 -0.90 -1.62", "S 1.21 3.29 1.91", "S 3.19 -0.36 1.79", "S -2.50 -3.45 1.39", "Sn -0.76 -2.40 -0.10", "S -4.35 -0.23 1.39", "Sn 3.09 4.04 0.30", "Sn -2.58 0.67 -0.15", "Sn 4.87 0.88 0.26", "S 1.12 -3.34 1.39", "Sn -0.56 4.27 0.47", "Sn 3.20 -2.37 0.36"], "next_states_found": [{"higher_by_eV": {"HSE06": 0.07}, "net_spin_μB": 0, "structure": "One Cd lies 1.44 Å along the normal and 0.59 Å sideways from a site of Sn, with 4 S at 2.41, 2.44, 2.54 and 2.77 Å. From it, that site's other neighbours are 2 S at 3.30 and 4.15 Å. One H lies 1.01 Å beyond the sheet's outer plane of atoms, leaning from its nearest atom, with 1 S at 1.35 Å. Of the host's atoms, these have drawn together: S–S from 3.59 to 2.11 Å. Of the host's atoms, these have drawn apart: S–Sn from 2.56 to 3.06 Å. The sheet bends by 0.5 Å across the cell. The Cd and the H are 5.41 Å apart."}, {"higher_by_eV": {"HSE06": 1.03}, "net_spin_μB": 2, "structure": "One Cd lies 0.11 Å sideways from a site of Sn, with 6 S at 2.55 (×4), 2.75 and 2.85 Å. One H lies 1.21 Å beyond the sheet's outer plane of atoms, leaning from its nearest atom, with 1 S at 1.35 Å. The Cd and the H are 4.15 Å apart."}]}, {"charge": 0, "method": "HSE06", "net_spin_μB": 1, "structure": "One Cd lies 0.30 Å along the normal and 0.18 Å sideways from a site of Sn, with 5 S at 2.54 (×2), 2.57 and 2.62 (×2) Å. From it, that site's other neighbours are 1 S at 3.16 Å. One H lies 1.00 Å beyond the sheet's outer plane of atoms, leaning from its nearest atom, with 1 S at 1.35 Å. The Cd and the H are 4.50 Å apart.", "largest_moments_μB": ["S 0.26", "S 0.25", "S 0.16", "S 0.16"], "Bader_charges_e": ["Cd +0.93", "H +0.05"], "one_electron_levels_in_the_gap_eV": {"HSE06": ["0.11: up, filled, 91% on S, 5% on Sn", "0.08: down, filled, 91% on S, 6% on Sn", "0.96: down, empty, 90% on S, 7% on Cd"], "r²SCAN+rVV10 with spin–orbit coupling": ["0.08: filled", "0.11: filled", "0.17: filled", "0.58: empty"]}, "nearest_atoms": ["Cd 1.51 0.87 -0.34", "H -1.51 -0.87 2.50", "S -0.60 -0.35 1.66", "S 1.41 2.89 1.32", "S 3.21 -0.23 1.32", "S -0.59 1.82 -1.42", "S 1.28 -1.42 -1.42", "S 3.41 1.97 -1.70", "S -2.33 -3.48 1.50", "S -4.18 -0.27 1.50", "Sn -0.49 -2.45 0.06", "Sn -2.36 0.80 0.06", "Sn 5.03 0.82 -0.16", "Sn 3.23 3.95 -0.16", "Sn -0.46 3.95 -0.02", "Sn 3.19 -2.37 -0.02", "Sn -4.15 -2.40 0.04", "S -2.30 -1.33 -1.36"], "next_states_found": [{"higher_by_eV": {"HSE06": 0.08}, "net_spin_μB": 1, "structure": "One Cd lies 0.43 Å along the normal and 0.18 Å sideways from a site of Sn, with 5 S at 2.53 (×2), 2.56 and 2.64 (×2) Å. From it, that site's other neighbours are 1 S at 3.52 Å. One H lies 1.78 Å along the normal and 1.14 Å sideways from a site of Sn, with 1 S at 1.35 Å. The sheet bends by 0.2 Å across the cell. The Cd and the H are 2.62 Å apart."}, {"higher_by_eV": {"HSE06": 1.05}, "net_spin_μB": 1, "structure": "One Cd lies 0.66 Å along the normal and 0.33 Å sideways from a site of Sn, with 5 S at 2.47, 2.50, 2.63, 2.71 and 2.84 Å. From it, that site's other neighbours are 1 S at 3.20 Å. One H lies 1.20 Å beyond the sheet's outer plane of atoms, leaning from its nearest atom, with 1 S at 1.35 Å. Of the host's atoms, these have drawn together: S–S from 3.66 to 2.08 Å. Of the host's atoms, these have drawn apart: S–Sn from 2.56 to 3.25 Å and S–Sn from 2.56 to 3.71 Å. The sheet bends by 0.3 Å across the cell. The Cd and the H are 4.04 Å apart."}]}, {"charge": -1, "method": "HSE06", "net_spin_μB": 0, "structure": "One Cd lies 0.38 Å along the normal and 0.19 Å sideways from a site of Sn, with 5 S at 2.55, 2.60 (×2) and 2.72 (×2) Å. From it, that site's other neighbours are 1 S at 3.16 Å. One H lies 0.94 Å beyond the sheet's outer plane of atoms, leaning from its nearest atom, with 1 S at 1.35 Å. The Cd and the H are 4.51 Å apart.", "Bader_charges_e": ["Cd +0.96", "H +0.03"], "one_electron_levels_in_the_gap_eV": {"HSE06": ["0.17: filled, 90% on S, 6% on Sn, 5% on Cd", "0.55: filled, 91% on S, 5% on Cd"], "r²SCAN+rVV10 with spin–orbit coupling": ["0.23 (×2): filled", "0.63 (×2): filled"]}, "charge_correction_eV": 0.58, "nearest_atoms": ["Cd 1.53 0.88 -0.43", "H -1.53 -0.88 2.38", "S -0.59 -0.34 1.57", "S 1.39 2.93 1.34", "S 3.23 -0.27 1.34", "S 3.45 1.99 -1.67", "S 1.30 -1.47 -1.50", "S -0.63 1.86 -1.50", "S -4.15 -0.27 1.43", "S -2.31 -3.46 1.42", "Sn -0.45 -2.43 -0.04", "Sn -2.34 0.82 -0.04", "Sn 5.00 0.80 -0.08", "Sn 3.19 3.93 -0.08", "Sn -0.43 3.92 -0.03", "Sn 3.18 -2.34 -0.04", "Sn -4.14 -2.39 -0.02", "S -2.31 -1.33 -1.44", "S 1.35 -3.45 1.45", "S -2.32 2.90 1.45"], "next_states_found": [{"higher_by_eV": {"HSE06": 0.04}, "net_spin_μB": 0, "structure": "One Cd lies 0.58 Å along the normal and 0.17 Å sideways from a site of Sn, with 5 S at 2.52, 2.56 (×2) and 2.79 (×2) Å. From it, that site's other neighbours are 1 S at 3.51 Å. One H lies 1.67 Å along the normal and 1.10 Å sideways from a site of Sn, with 1 S at 1.35 Å. The Cd and the H are 2.60 Å apart."}]}], "lowest_neutral_shapes_of_the_search": [{"method": "r²SCAN+rVV10, roughly, in the small cell", "above_the_lowest_eV": 0.0, "net_spin_μB": 1, "structure": "One Cd lies 0.24 Å along the normal and 0.17 Å sideways from a site of Sn, with 5 S at 2.55 (×2), 2.58 and 2.61 (×2) Å. From it, that site's other neighbours are 1 S at 3.07 Å. One H lies 0.99 Å beyond the sheet's outer plane of atoms, leaning from its nearest atom, with 1 S at 1.35 Å. The Cd and the H are 4.42 Å apart."}, {"method": "r²SCAN+rVV10, roughly, in the small cell", "above_the_lowest_eV": 0.09, "net_spin_μB": 1, "structure": "One Cd lies 0.36 Å along the normal and 0.17 Å sideways from a site of Sn, with 5 S at 2.54 (×2), 2.56 and 2.64 (×2) Å. From it, that site's other neighbours are 1 S at 3.45 Å. One H lies 1.78 Å along the normal and 1.13 Å sideways from a site of Sn, with 1 S at 1.35 Å. The Cd and the H are 2.54 Å apart."}, {"method": "r²SCAN+rVV10, roughly, in the small cell", "above_the_lowest_eV": 0.47, "net_spin_μB": 1, "structure": "One Cd lies on a site of Sn, with 6 S at 2.59 (×2), 2.67 (×2) and 2.71 (×2) Å. One H lies 1.12 Å beyond the sheet's outer plane of atoms, leaning from its nearest atom, with 1 S at 1.35 Å. Of the host's atoms, these have drawn apart: S–Sn from 2.57 to 3.17 Å. The Cd and the H are 4.08 Å apart."}, {"method": "r²SCAN+rVV10, roughly, in the small cell", "above_the_lowest_eV": 1.62, "net_spin_μB": 1, "structure": "One Cd lies 1.46 Å along the normal and 0.64 Å sideways from a site of Sn, with 4 S at 2.41 (×2), 2.54 and 2.80 Å and 1 Sn at 3.39 Å. From it, that site's other neighbours are 2 S at 3.22 and 4.15 Å. One H lies 0.97 Å beyond the sheet's outer plane of atoms, leaning from its nearest atom, with 1 S at 1.35 Å. Of the host's atoms, these have drawn together: S–S from 3.61 to 2.11 Å. The sheet bends by 0.2 Å across the cell. The Cd and the H are 5.41 Å apart."}], "run_times": ["r²SCAN+rVV10 single point in our DFT code (36 atoms): 12 s on 4 vCPUs (AMD EPYC).", "r²SCAN+rVV10 rough relaxations of the search, up to eight in turn, in our DFT code, 20 runs (37 atoms): 86 to 997 s each on 4 vCPUs (AMD EPYC 9755).", "relaxations with a learned potential, and not DFT (37 atoms): 3 s on one shared H100.", "r²SCAN+rVV10 single point in our DFT code, 6 runs (108 to 109 atoms): 35 to 209 s each on 16 vCPUs (AMD EPYC, AMD EPYC 9755).", "r²SCAN+rVV10 relaxation in our DFT code, 15 runs (109 atoms): 158 to 529 s each on 16 vCPUs (AMD EPYC 9755, Intel Xeon 6975P-C).", "HSE06 single point in our DFT code (108 atoms): 15 s on one H200.", "HSE06 relaxation in our DFT code, 14 runs (109 atoms): 14 to 39 s each on one H100.", "HSE06 search for a lower electronic state in our DFT code, 7 runs (109 atoms): 36 to 56 s each on one H100.", "r²SCAN+rVV10 search for a lower electronic state in our DFT code, 7 runs (109 atoms): 256 to 432 s each on 16 vCPUs (AMD EPYC 9755).", "screened hybrid single point in our DFT code (108 atoms): 28 s on one H200.", "screened hybrid single point with a search for a lower electronic state in our DFT code, 4 runs (109 atoms): 48 to 116 s each on one H100.", "rev-vdW-DF2 single point in our DFT code (108 atoms): 37 s on 16 vCPUs (AMD EPYC).", "rev-vdW-DF2 relaxation with a search for a lower electronic state in our DFT code, 4 runs (109 atoms): 226 to 594 s each on 16 vCPUs (AMD EPYC 9755).", "r²SCAN+rVV10 spin–orbit single point in our DFT code (108 atoms): 14 s on one H200.", "r²SCAN+rVV10 spin–orbit single point with a search for a lower electronic state in our DFT code, 4 runs (109 atoms): 13 to 34 s each on one H100."]}